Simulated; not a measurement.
{"formula": "Sr3V0.5Ti1.5O7", "space_group": "I4/mmm", "property": "random alloy", "of": {"alloy": "Sr3(V1-xTix)2O7", "x": 0.75}, "method": {"name": "r²SCAN+U (U = 1.4 eV on Ti and 1 eV on V) on a special quasirandom cell of 96 atoms, at 0 K and without the entropy of mixing; the gap is HSE06's without spin–orbit coupling, from that cell's highest filled level to its lowest empty one", "program": "The DFT code, and icet 4.0 for the arrangement", "known_error": "In our tests on seven magnetic oxides of Ti or V, HSE06's gap was 0.9 to 2.2 eV wider than the measured one."}, "notes": ["The gap is that of one small arrangement, whose outermost levels may lie on a few atoms, so it can differ in a larger cell.", "In our tests two codes' mixing energies differed by up to 1.3 meV per atom, which here would be 0.04 eV in the interaction parameter.", "HSE06 can hold up the moments of an open d shell, and open a false gap in a compound that is really a metal, or make a real gap far too wide.", "r²SCAN+U can choose the wrong magnetic order for an end member, or give one to a crystal that really has none.", "The cell holds only 4 V atoms, so it is a rough stand-in for a random alloy.", "The distances are means over each shared site's 6 nearest atoms.", "The formation energy is relative to fcc Sr (ferromagnetic in r²SCAN, unlike the real metal; the moments lower that metal by about 8 meV per Sr atom), Ti's fitted energy, V's fitted energy and O₂'s fitted energy."], "caution": "Some of these results are doubtful; see the notes after them.", "structure": {"cell": {"a": 3.907, "c": 20.213}, "sites": [["Sr", "2a", 0, 0, 0], ["Sr", "4e", 0, 0, 0.1835], [{"V": 0.25, "Ti": 0.75}, "4e", 0, 0, 0.4023], ["O", "2b", 0, 0, 0.5], ["O", "4e", 0, 0, 0.3068], ["O", "8g", 0, 0.5, 0.096]], "relaxed_in": "r²SCAN+U", "starting_structure": "one between the relaxed Sr3V2O7 and Sr3Ti2O7, both begun in the structure of Sr3V2O7, which is a measured one from the Crystallography Open Database"}, "values": {"band_gap_eV": 2.49, "mixing_energy_meV_per_atom": -3.1, "interaction_parameter_eV_per_shared_site": -0.1, "formation_energy_eV_per_atom": -3.307, "net_spin_moment_μB_per_atom": null, "mean_sizes_of_spin_moments_in_atomic_spheres_μB": {"V": 0.75}, "density_g_per_cm3": 5.08, "volume_Å3_per_atom": 12.86, "volume_above_vegards_law_percent": 0.0, "mean_nearest_neighbour_distances_Å": {"V–O": 1.94, "Ti–O": 1.96}}, "ground_state": {"method": "r²SCAN+U", "program": "dft", "energy_above_hull_meV_per_atom": 0}, "notes_on_the_results": {"notes": ["The cell's spins were started in the antiferromagnetic order that was found for Sr3V2O7, with its ions' orbitals filled as in the end members. No other start was tried, so a lower state may exist, and a real alloy's spins may be disordered. The mixing energy is taken from each end member's own lowest state, which for Sr3Ti2O7 has no moments.", "The cell's net moment of 0.02 μB per atom doesn't count as a value, since it depends on how this one arrangement shares the atoms between the two directions of spin.", "A U can give moments to a compound with one d electron that really has none, as it does the metal SrVO₃, and VO₂, whose ions really pair. An end member here has similarly small moments, so the alloy's values may share that doubt.", "The structure is the supercell's average, in Sr3V2O7's symmetry, and the atoms lie up to 0.10 Å from its sites. A learned potential took the relaxation's first steps, and DFT finished it."]}, "run_times": {"this_property": ["The learned potential PET-OMat, first guess at the structure, which DFT may not use (12 atoms): 11 s on 4 vCPUs (AMD EPYC).", "r²SCAN+U single point, 20 runs: from 7 s (12 atoms, 243 k-points, light settings) to 2.6 min (24 atoms, 160 k-points, spin-polarised) on 4 vCPUs, summing to 13 min.", "r²SCAN+U single point, 3 runs (24 atoms, 100 k-points, spin-polarised, light settings): 7 to 10 s each on 16 vCPUs (AMD EPYC), summing to 25 s.", "r²SCAN+U search for the lowest filling of the orbitals, 5 runs (spin-polarised, light settings): from 14 s to 29 min (both of those: 24 atoms, 15 k-points) on 4 vCPUs, summing to 53 min.", "r²SCAN+U relaxation, 2 runs (spin-polarised): 48 s (12 atoms, 256 k-points, 14 steps) and 75 s (24 atoms, 64 k-points, 7 steps) on 4 vCPUs.", "r²SCAN+U relaxation, 5 runs (24 atoms, spin-polarised): from 24 s (64 k-points, 3 steps) to 91 s (128 k-points, 2 steps) on 16 vCPUs, summing to 4.8 min.", "r²SCAN+U single point, 2 runs (spin-polarised): 46 s (12 atoms, 243 k-points, light settings) and 56 s (24 atoms, 36 k-points) on 4 vCPUs (Intel Xeon).", "r²SCAN+U single point (24 atoms, 100 k-points, spin-polarised, light settings): 18 s on 16 vCPUs (AMD EPYC).", "r²SCAN+U single point with band energies, 2 runs (24 atoms, 189 k-points, spin-polarised): 38 s (bands at 12 k-points) and 97 s (bands at 100 k-points) on 4 vCPUs (Intel Xeon 6975P-C).", "The learned potential PET-MAD, first guess at the structure, which DFT may not use (12 atoms): 14 s on 4 vCPUs (AMD EPYC).", "r²SCAN+U single point, 2 runs (12 atoms): 8 s (64 k-points, spin-polarised) and 10 s (256 k-points) on 4 vCPUs (AMD EPYC).", "r²SCAN+U single point (96 atoms, 48 k-points, spin-polarised): 8.3 min on 16 vCPUs (AMD EPYC).", "r²SCAN+U relaxation (12 atoms, 64 k-points, 5 steps): 10 s on 4 vCPUs (AMD EPYC).", "r²SCAN+U relaxation (96 atoms, 18 k-points, spin-polarised, 6 steps): 6.6 min on 16 vCPUs (AMD EPYC).", "r²SCAN+U single point with band energies, 2 runs (12 atoms, 256 k-points): 12 s (bands at 20 k-points) and 13 s (bands at 56 k-points) on 4 vCPUs (AMD EPYC).", "r²SCAN+U single point with band energies, 3 runs (96 atoms, 48 k-points, spin-polarised): from 9.2 min (bands at 15 k-points) to 15 min (bands at 52 k-points) on 16 vCPUs (AMD EPYC), summing to 37 min.", "The learned potential PET-OMat, relaxations of the shaken end members, with the choice of their supercell (96 atoms): 1.8 min on 4 vCPUs (AMD EPYC).", "icet and the learned potential PET-OMat, search for a special quasirandom structure, and its relaxation to start DFT from (96 atoms): 1.9 min on 4 vCPUs (AMD EPYC).", "HSE06 single point with band energies (96 atoms, 8 k-points, bands at 1 k-point, spin-polarised): 6.2 min on 32 vCPUs (AMD EPYC).", "Together these used 24 vCPU-hours.", "Its runs, timed or not, include those on its pure end members."]}}